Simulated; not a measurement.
{"formula": "AgZnInSe3", "space_group": "Cm", "property": "infrared spectrum", "method": {"name": "r²SCAN+rVV10, from the harmonic vibrations at Γ and the Born charges, with the response to a field in r²SCAN", "program": "dft", "known_error": "In our tests of r²SCAN on 200 measured infrared and Raman lines of 41 crystals, half of the frequencies were within 1.6% and nine in ten within 7%, soft ones worst, but no intensity was compared with a measurement."}, "notes": ["By symmetry, the optical modes are 10A′ + 5A″, seen in both Raman and infrared spectra.", "Only a few kinds of bond are examined in naming a mode's motion, so it may also stretch others.", "The lines are at their harmonic, transverse frequencies. Stability away from Γ wasn't calculated. Intensities are areas, averaged over directions and for a mole of the formula as it's written. A relative one has the largest as 100. Brackets give the direction of the field that is absorbed. Only the main shares of the kinetic energy are given.", "The remaining notes are on the crystal's structure and ground state.", "r²SCAN+rVV10 puts Cu's and Ag's filled d levels too high, so such a compound's gap is typically 0.6 to 1.1 eV too narrow, and can close."], "structure": {"cell": {"a": 13.861, "b": 4.132, "c": 5.985, "beta": 115.6}, "sites": [["Ag", "2a", 0, 0, 0], ["Zn", "2a", 0.3405, 0, 0.3465], ["In", "2a", 0.6696, 0, 0.6629], ["Se", "2a", 0.1792, 0, 0.9424], ["Se", "2a", 0.496, 0, 0.2661], ["Se", "2a", 0.8344, 0, 0.5642]], "relaxed_in": "r²SCAN+rVV10", "starting_structure": "a calculated one, made by putting other elements into a structure from the Materials Project or the Crystallography Open Database and relaxing it with the learned potential PET-OMat"}, "values": {"infrared_active_lines": 15, "strongest_line_cm-1": 209, "its_intensity_km_per_mol": 237, "total_intensity_km_per_mol": 939, "highest_polar_longitudinal_frequency_cm-1": 250, "lines": [{"frequency_cm-1": 28, "symmetry": "A″ (∥ b)", "relative_intensity": 0, "raman_active": true, "kinetic_energy": "Ag 48%, Se 32%"}, {"frequency_cm-1": 56, "symmetry": "A″ (∥ b)", "relative_intensity": 0, "raman_active": true, "kinetic_energy": "Se 36%, Zn 32%, In 32%"}, {"frequency_cm-1": 58, "symmetry": "A′ (⊥ b)", "relative_intensity": 0, "raman_active": true, "kinetic_energy": "Ag 50%, Se 22%, In 18%"}, {"frequency_cm-1": 68, "symmetry": "A′ (⊥ b)", "relative_intensity": 0, "raman_active": true, "kinetic_energy": "Ag 38%, Se 23%, In 21%"}, {"frequency_cm-1": 126, "symmetry": "A′ (⊥ b)", "relative_intensity": 9, "raman_active": true, "kinetic_energy": "Ag 34%, Se 25%, Zn 24%"}, {"frequency_cm-1": 133, "symmetry": "A′ (⊥ b)", "relative_intensity": 6, "raman_active": true, "kinetic_energy": "Se 36%, Ag 25%, Zn 25%"}, {"frequency_cm-1": 149, "symmetry": "A″ (∥ b)", "relative_intensity": 31, "raman_active": true, "kinetic_energy": "Se 67%, Ag 31%"}, {"frequency_cm-1": 155, "symmetry": "A′ (⊥ b)", "relative_intensity": 11, "raman_active": true, "kinetic_energy": "Se 89%"}, {"frequency_cm-1": 178, "symmetry": "A′ (⊥ b)", "relative_intensity": 47, "raman_active": true, "kinetic_energy": "Se 54%, Zn 32%"}, {"frequency_cm-1": 189, "symmetry": "A″ (∥ b)", "relative_intensity": 79, "raman_active": true, "kinetic_energy": "Se 64%, In 32%", "motion": "stretches In–Se"}, {"frequency_cm-1": 192, "symmetry": "A′ (⊥ b)", "relative_intensity": 26, "raman_active": true, "kinetic_energy": "Se 85%", "motion": "stretches Zn–Se and In–Se"}, {"frequency_cm-1": 200, "symmetry": "A″ (∥ b)", "relative_intensity": 28, "raman_active": true, "kinetic_energy": "Se 56%, Zn 43%", "motion": "stretches Zn–Se"}, {"frequency_cm-1": 209, "symmetry": "A′ (⊥ b)", "relative_intensity": 100, "raman_active": true, "kinetic_energy": "Se 48%, In 27%, Zn 25%", "motion": "stretches In–Se and Zn–Se"}, {"frequency_cm-1": 220, "symmetry": "A′ (⊥ b)", "relative_intensity": 6, "raman_active": true, "kinetic_energy": "Se 64%, In 25%", "motion": "stretches In–Se"}, {"frequency_cm-1": 234, "symmetry": "A′ (⊥ b)", "relative_intensity": 52, "raman_active": true, "kinetic_energy": "Se 62%, Zn 21%, In 17%", "motion": "stretches In–Se and Zn–Se"}]}, "ground_state": {"method": "r²SCAN+rVV10", "program": "dft", "energy_above_hull_meV_per_atom": 18, "magnetic_order": "none"}, "notes_on_the_results": {"notes": ["The Born charges, as means over directions and each element's atoms, are 1.19 for Ag, 2.15 for Zn, 2.82 for In and −2.05 for Se. A line's dipole needn't follow from the mean Born charges, since their principal values run from −2.56 to −1.46 for Se."]}, "run_times": {"this_property": ["r²SCAN+rVV10 finite-difference Γ-point phonons with their ground state (6 atoms, 243 k-points): 73 s on 16 vCPUs (AMD EPYC).", "r²SCAN DFPT permittivity and Born charges with their ground state (6 atoms, 243 k-points, further k-points of its own for the field's response): 76 s on 16 vCPUs (AMD EPYC).", "Together these used 40 vCPU-minutes."]}}